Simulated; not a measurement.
{"formula": "ZnSnP2", "space_group": "I-42d", "property": "the elastic constants, and the bulk, shear and Young's moduli", "method": {"name": "small strains, starting from the crystal as relaxed in LAK", "program": "VASP 6.6.1", "run_in": "LAK", "as_run": ["VASP strained the relaxed crystal, in LAK."], "in_general": "The cell is strained slightly along each independent direction, its atoms are relaxed, and the elastic constants are read from the stresses, in the ground state's own method and magnetic order. The moduli are Hill's means for a dense polycrystal at 0 K. They say how a perfect crystal gives at first, and nothing of when it yields or breaks. Our DFT code, VASP or ABINIT gives the forces and stresses, and our own scripts fit the constants to them. Outside our DFT code they also relax the atoms, and they correct VASP's stress for its cutoff."}, "notes": ["VASP strained the relaxed crystal, in LAK."], "structure": {"cell": {"a": 5.733, "c": 11.483}, "sites": [["Zn", "4a", 0, 0, 0], ["Sn", "4b", 0, 0, 0.5], ["P", "8d", 0.2318, 0.25, 0.125]], "relaxed_in": "LAK", "starting_structure": "a calculated one from the Materials Project"}, "values": {"bulk_modulus_in_GPa": 70, "shear_modulus_in_GPa": 44, "Young's_modulus_in_GPa": 108}, "notes_on_the_results": {"notes": ["Elastic constants in GPa (atoms relaxed under strains of about 1%, x along a and y in the plane of a and b): C₁₁ = 107, C₁₂ = 50.8, C₁₃ = 49.2, C₃₃ = 113, C₄₄ = 56.4, C₆₆ = 57.0.", "A polycrystal, by Hill's mean: bulk modulus 69.5 GPa, shear modulus 43.7 GPa, Young's modulus 108 GPa, Poisson's ratio 0.24."]}, "run_times": {"this_calculation": ["The learned potential PET-OMat, finite-difference Hessian to precondition DFT's relaxation, 4 runs (8 atoms): 12 to 13 s each on 4 vCPUs (AMD EPYC), summing to 51 s.", "VASP, LAK relaxation in a fixed cell for the elastic constants, 4 runs (8 atoms, 5×5×5 k-mesh): from 4.3 min to 6.7 min (both of those: 5 steps) on 16 vCPUs, summing to 21 min.", "Together these used 5.8 vCPU-hours."]}}